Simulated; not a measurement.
{"formula": "Mg2SiSe4", "space_group": "Pnma", "property": "refractive index and optical absorption", "method": {"name": "r²SCAN by independent particles, moved to HSE06's gap, without excitons, local fields, phonons or spin–orbit coupling", "program": "dft", "known_error": "In our tests on 54 crystals with direct gaps over 1.2 eV, it missed the refractive index measured below the gap by 3% on average, while Abbe numbers were about a quarter too high, and absorption near the edge was often only half the measured."}, "notes": ["The onsets share the error of HSE06's gap. In our tests on 150 semiconductors to which it gave 1 to 4 eV, HSE06 missed the measured gap by 0.3 eV on average, and was up to about 1 eV too narrow in ionic ones.", "The remaining notes are on the crystal's structure and ground state.", "The gap in r²SCAN is typically 20 to 30% too narrow, by our tests."], "values": {"refractive_index_at_long_wavelengths": 2.37, "electronic_permittivity": 5.6, "refractive_index_at_589_nm": 2.48, "refractive_index_at_589_nm_by_polarisation": {"along a": 2.45, "along b": 2.44, "along c": 2.55}, "birefringence_at_long_wavelengths": 0.091, "birefringence_at_589_nm": 0.105, "abbe_number": 16, "onset_of_direct_absorption_at_1_per_μm_eV": 3.62, "onset_above_band_gap_eV": 0.55, "onset_of_direct_absorption_at_10_per_μm_eV": 4.14, "direct_absorption_at_589_nm_per_μm": 0, "efficiency_of_an_ideal_solar_cell_0.5_μm_thick_by_direct_absorption_percent": 0.8}, "structure": {"cell": {"a": 13.405, "b": 7.831, "c": 6.254}, "sites": [["Mg", "4a", 0, 0, 0], ["Mg", "4c", 0.2318, 0.25, 0.4939], ["Si", "4c", 0.4111, 0.25, 0.9045], ["Se", "4c", 0.0677, 0.25, 0.7431], ["Se", "4c", 0.4076, 0.25, 0.2646], ["Se", "8d", 0.1673, 0.5212, 0.2491]], "relaxed_in": "r²SCAN", "starting_structure": "a calculated one from the Materials Project"}, "ground_state": {"method": "r²SCAN", "program": "dft", "energy_above_hull_meV_per_atom": 0, "magnetic_order": "none"}, "notes_on_the_results": {"notes": ["Every transition is moved up by 0.45 eV, which makes the least direct gap 3.07 eV, as in HSE06. That is also its band gap.", "The transition across r²SCAN's least direct gap, at Γ, is forbidden or nearly so: its Kane energy 2|p|²/m is under 0.01 eV. The first transition at that point whose mean Kane energy is 1 eV or more lies 0.47 eV higher.", "Direct absorption that is under 1 per μm, but can still matter in a thick piece, begins at the least direct gap of 3.07 eV.", "Some polarisation reaches 1 per μm at 3.55 eV, and at 3.78 eV all of them do, a spread of 0.23 eV. By axis, it is first reached at 3.63 eV along a, 3.55 eV along b and 3.78 eV along c.", "Up to 10 eV, the mean ε₂, smoothed, has peaks of 9.6 at 6.0 eV and 9.9 at 7.7 eV.", "Sunlight (AM1.5G) offers 1.5 mA/cm² above the band gap of 3.07 eV, of which a film 500 nm thick on a mirror, with no reflection at its front, absorbs 0.3. With only the radiative loss of a perfect absorber with that gap, a film's efficiency would be 0.8%."]}, "run_times": {"this_property": ["HSE06 single point (28 atoms, 18 k-points): 25 s on 32 vCPUs (AMD EPYC).", "r²SCAN single point with independent-particle optics (28 atoms, 36 k-points, 121 empty bands): 87 s on one H100 GPU.", "r²SCAN single point with independent-particle optics (28 atoms, 36 k-points, 1 k-point for the optics, 54 empty bands): 2.5 min on 4 vCPUs (AMD EPYC 7R13).", "Together these used 23 vCPU-minutes and 87 s of an H100."]}}